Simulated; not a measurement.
{"formula": "Hf2InAl", "space_group": "P4/mmm", "property": "orbital make-up of the electronic states", "method": {"name": "r²SCAN, with Löwdin's projections of the states", "program": "our DFT code", "known_error": "In our tests on 61 crystals, our DFT code and VASP agreed within 0.05 eV on a centre and 1 point on a share nine times in ten, but another choice of orbitals often changes a share by 10 to 60% of itself, and typically moves a centre by 0.1 eV, or by 0.3 for an early metal's d and 0.7 for a metal's p."}, "notes": ["Our DFT code projects the states on free atoms' orbitals, made orthogonal by Löwdin's method, and our own script averages over energy, so counts and shares are approximate.", "A shell's centre is the mean energy of the middle 80% of its filled states, over all its element's atoms, and its marks are the means around their 10% and 90% points. Its count includes its share of the bonds, so a formally empty shell has one too.", "Energies are from the Fermi level, and states are counted down to −17 eV. A shell may have gaps between its marks, so its centre is a mean and needn't be a level. Weight in a distant band can pull a mark far out, and the centre too.", "Densities of states are of both spins, and are converged to about 5%, except beside narrow peaks and in dips. Those at the Fermi level are averaged over about 0.1 eV, so beside a steep edge they take in its tail.", "The rest of the states lies in shells that aren't named, such as most elements' outer s, or in no orbital, as between the atoms. Most metals' empty p shells aren't projected on, so their neighbours' counts and shares take in part of that weight.", "These states are calculated without spin–orbit coupling, which would split Hf 5d and In 5p."], "values": {"filled_shells": {"Hf 5d": {"electrons_per_atom": 3.1, "centre_eV": -1.87, "lower_mark_eV": -5.2, "upper_mark_eV": -0.3}, "In 5s": {"electrons_per_atom": 1.0, "centre_eV": -6.57, "lower_mark_eV": -8.7, "upper_mark_eV": -3.3}, "In 5p": {"electrons_per_atom": 2.3, "centre_eV": -3.18, "lower_mark_eV": -6.7, "upper_mark_eV": -0.9}, "Al 3p": {"electrons_per_atom": 2.2, "centre_eV": -3.03, "lower_mark_eV": -7.1, "upper_mark_eV": -0.8}}, "states_at_the_fermi_level_per_eV_per_atom": 0.6, "mean_states_per_eV_per_atom_in_ranges_from_the_fermi_level": {"−1.5 to 0 eV": 0.66, "−0.3 to 0 eV": 0.67, "0 to 0.3 eV": 0.55, "0 to 1.5 eV": 0.49}, "shares_at_the_fermi_level_percent": {"Hf 5d": 75, "Al 3p": 9, "In 5p": 7, "the rest": 8}, "states_at_the_fermi_level_per_eV_per_atom_of_its_element": {"Hf 5d": 0.91, "In 5s": 0.009, "In 5p": 0.18, "Al 3p": 0.22}}, "structure": {"cell": {"a": 4.299, "c": 4.331}, "sites": [["Hf", "2e", 0, 0.5, 0.5], ["In", "1a", 0, 0, 0], ["Al", "1c", 0.5, 0.5, 0]], "relaxed_in": "r²SCAN", "starting_structure": "a calculated one from the Alexandria database"}, "ground_state": {"method": "r²SCAN", "program": "our DFT code", "energy_above_hull_meV_per_atom": 67, "magnetic_order": "none"}, "notes_on_the_results": {"notes": ["Within 1.5 eV of the Fermi level the density of states, per eV and atom and averaged over about 0.1 eV, is highest (0.89) at −0.65 eV. It stays above half of that from −1.23 to +0.68 eV. Within 1.5 eV of the Fermi level it is lowest (0.37) at +0.90 eV."]}, "run_times": {"this_property": ["Our DFT code, r²SCAN single point with density of states (4 atoms, 8×8×8 k-mesh, 15×15×15 k-mesh for the density of states): 30 s on 4 vCPUs (Intel Xeon)."]}}